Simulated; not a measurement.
{"formula": "BaPd6Sb4", "space_group": "P-6m2", "property": "Mössbauer parameters", "of": {"nucleus": "121Sb"}, "method": {"name": "r²SCAN", "program": "dft", "known_error": "In our tests its isomer shifts missed 16 measured ones by 0.5 mm/s on average, and its quadrupole couplings missed 83 measured ones of various elements, three of them Sb's, by 10% in the median."}, "notes": ["The parameters are for atoms at rest. Velocities are for the γ ray of 37.13 keV. The coupling is eQVzz, for the ground level's tabulated quadrupole moment Q of −543 mb (Stone, IAEA, INDC(NDS)-0833, 2021). A site's number counts its element's sites in the structure's order.", "The isomer shift is against InSb, from the density at the nucleus by a straight line that is fitted to the measured shifts of 16 sites. In our tests that line put InSb itself at +0.47 mm/s, and not at zero. How well it ranks similar crystals hasn't been tested.", "Spin–orbit coupling is left out, which can move the gradients at and beside Sb. In our tests it moved some heavy elements' by next to nothing, and Bi's in Bi₂Se₃ by over half."], "caution": "Some of these results are doubtful; see the notes after them.", "structure": {"cell": {"a": 7.707, "c": 4.35}, "sites": [["Ba", "1a", 0, 0, 0], ["Pd", "3j", 0.5403, 0.4597, 0], ["Pd", "3k", 0.2072, 0.7928, 0.5], ["Sb", "1c", "1/3", "2/3", 0], ["Sb", "3k", 0.8067, 0.1933, 0.5]], "relaxed_in": "r²SCAN", "starting_structure": "a calculated one from the Alexandria database"}, "values": {"sites": {"Sb1": {"isomer_shift_mm_per_s": 1.77, "quadrupole_coupling_mm_per_s": 1.75, "Vzz_1e21_V_per_m2": -3.99, "asymmetry": 0, "Vzz_axis": "along c"}, "Sb2": {"isomer_shift_mm_per_s": 0.3, "quadrupole_coupling_mm_per_s": -2.87, "Vzz_1e21_V_per_m2": 6.54, "asymmetry": 0.3, "Vzz_axis": "at right angles to c"}}, "mean_isomer_shift_mm_per_s": 0.67}, "ground_state": {"method": "r²SCAN", "program": "dft", "energy_above_hull_meV_per_atom": 73, "magnetic_order": "none"}, "notes_on_the_results": {"notes": ["At Sb1, a coarser mesh of k-points changes the quadrupole coupling by 0.15 mm/s.", "At Sb2, a coarser mesh of k-points changes the quadrupole coupling by 0.34 mm/s.", "By Löwdin's projections, Sb1's valence shell holds 1.56 s and 3.47 p electrons, of which the p orbital along the axis of Vzz holds 1.19 electrons, and the two across it 1.14 each on average; Sb2's valence shell holds 1.57 s and 3.36 p electrons, of which the p orbital along the axis of Vzz holds 1.05 electrons, and the two across it 1.15 each on average. These counts move charge from anions to cations, so they compare only between sites with like neighbours, and to about 0.03 electron. In our tests an imbalance of under 0.2 electron followed the gradient poorly. In a few test crystals an s electron was worth about −19 mm/s of shift, and a p electron +1."]}, "run_times": {"this_property": ["r²SCAN single point with electric field gradients (11 atoms, 1,215 k-points): 32 s on 16 vCPUs (Intel Xeon).", "r²SCAN single point with electric field gradients (11 atoms, 588 k-points): 56 s on 4 vCPUs (Intel Xeon).", "r²SCAN single point (11 atoms, 588 k-points): 76 s on 4 vCPUs (Intel Xeon).", "Together these used 17 vCPU-minutes."]}}